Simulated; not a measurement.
{"material": "amorphous Hf₈₃Al₁₇ oxide", "nominal_atomic_percent": {"Al": 5.83, "Hf": 28.47, "O": 65.69}, "how_its_cells_were_made": "The learned potential PET-MAD-S 1.6 cooled 6 melts of about 102 atoms (starting temperature 4100 to 4500 K) at 90 to 98 K/ps, with its pressure corrected to DFT's, to 45% of their starting temperature, and then to 300 K in a few ps. VASP, in r²SCAN+rVV10 without spin, then relaxed each glass's atoms and volume at 0 K. Springs kept the hot anions from pairing. So fast a quench leaves more disorder than a real glass has, and the composition may really crystallise or unmix.", "cells": 6, "density": {"method": "The volume that VASP's r²SCAN+rVV10 gave after the learned potential's quench.", "known_error": "It was 4% from the measured density (root mean square) in 45 oxide glasses and dense films.", "g_per_cm3": 8.75}, "thermal_conductivity": {"method": "Calculated by the harmonic theory of Allen and Feldman, in r²SCAN+rVV10 without spin, by our plane-wave PAW DFT code. That relaxed each cell's atoms again at its volume, to 0.003 eV/Å, and found its force constants by perturbation theory, at 500 eV and Γ. They were interpolated to 4×4×4 wavevectors, with the long-ranged forces of the Born charges. A mode's diffusivity sums its couplings to the others by the heat flux, and we gave that sum's delta function a Gaussian's standard deviation of 1.1 to 1.2 meV, which is four spacings of the lower half of the modes. The modes have Bose–Einstein statistics, and the structure is frozen at every temperature. Anharmonicity, the long free paths of sound waves, any electrons' heat and a film's interfaces are left out.", "known_error": "It usually reads low, and it failed its check on films. For about 55 bulk oxide glasses at room temperature, it gave a median 0.8 of the measured value, and 0.65 to 1.1 for eight in ten. About a quarter of those were measured as diffusivities, which we multiplied by our own heat capacities. For 19 oxide and nitride films the median was 0.8 too, but that range was 0.5 to 1.6, and it predicted the changes between one laboratory's films no better than assuming none. In–Zn and In–Ga–Zn oxides read 0.45 to 0.75, and no oxide of Hf or Zr could be checked. Other temperatures are nearly unchecked, and the cold values can be much lower still, as Si₃N₄'s was at 100 K.", "numerical_tests": "In tests on three to fourteen oxide cells each, other k-points, a higher cutoff or HSE06 moved the value at 300 K by under 2%. Twice the atoms moved Al₂O₃'s by 2%, and SiO₂'s by −1 ± 8%. VASP's force constants, with our own sum, agreed within 3% in two cells.", "cautions": ["Some of these results are doubtful; see the notes after them."], "at_300_k_w_per_m_k": 0.87, "its_standard_error_over_the_cells": 0.01, "by_cell_at_300_k_w_per_m_k": {"1": 0.896, "2": 0.846, "3": 0.862, "4": 0.908, "5": 0.826, "6": 0.883}, "thermal_diffusivity_at_300_k_mm2_per_s": 0.338, "by_temperature_w_per_m_k": {"100 K": 0.405, "150 K": 0.571, "200 K": 0.702, "250 K": 0.799, "300 K": 0.87, "400 K": 0.96, "500 K": 1.01, "600 K": 1.04}, "notes_on_the_results": {"cautions": ["In cell 4, some interpolated modes away from Γ are imaginary, and are left out."]}}, "minimum_thermal_conductivity": {"method": "Cahill and Pohl's formula, for comparison, with the speeds of sound from Voigt's averages of VASP's r²SCAN+rVV10 elastic constants. For those a learned potential proposed how the ions follow a strain.", "known_error": "For about 75 oxides and nitrides, the value at 300 K was a median 1.0 times the measured one, and 0.7 to 1.6 for eight in ten. Such cells' Young's moduli average about a fifth under the measured ones, so the speeds are probably a tenth low.", "longitudinal_and_transverse_speeds_km_per_s": [5.25, 2.71], "at_300_k_w_per_m_k": 1.0, "at_high_temperature_w_per_m_k": 1.1}, "thermodynamics": {"method": "Our harmonic sums over the same r²SCAN+rVV10 modes of our DFT code, at constant volume.", "known_error": "They weren't checked against measurements. They leave out anharmonicity, expansion, the glass transition and the configurational entropy.", "heat_capacity_j_per_g_k": {"100 K": 0.118, "150 K": 0.179, "200 K": 0.228, "250 K": 0.266, "300 K": 0.294, "400 K": 0.33, "500 K": 0.351, "600 K": 0.364}, "vibrational_entropy_at_300_k_j_per_k_and_mole_of_atoms": 19.1, "zero_point_energy_mev_per_atom": 71.2}, "vibrations": {"method": "Our sums over the same harmonic r²SCAN+rVV10 modes and Allen–Feldman diffusivities of our DFT code, with the cells pooled. A participation ratio is 1 where all atoms share a mode's energy equally.", "known_error": "They weren't checked against measurements. In four cells of various glasses, VASP's wavenumbers agreed within about 5 cm⁻¹ (root mean square). So small a cell describes the lowest band poorly, and overstates a localised mode's participation ratio.", "columns": ["per cent of the modes", "their mean diffusivity in mm²/s", "per cent of the conductivity at 300 K", "their mean participation ratio at Γ", "per cent of the infrared intensity at Γ, by the Born charges of every cell"], "by_wavenumber_per_cm": {"0 to 50": [1.5, 0.909, 5.4, 0.15, 0.1], "50 to 100": [7.4, 0.484, 14.1, 0.22, 0.6], "100 to 150": [9.7, 0.386, 14.5, 0.24, 1.3], "150 to 200": [8.4, 0.324, 10.2, 0.3, 3.4], "200 to 250": [7.5, 0.249, 6.7, 0.35, 6.2], "250 to 300": [6.8, 0.288, 6.8, 0.35, 10.6], "300 to 350": [6.7, 0.316, 7.0, 0.36, 12.3], "350 to 400": [6.8, 0.319, 6.7, 0.37, 11.8], "400 to 450": [7.0, 0.332, 6.6, 0.35, 11.4], "450 to 500": [7.0, 0.319, 5.9, 0.35, 10.2], "500 to 550": [6.7, 0.291, 4.7, 0.33, 10.0], "550 to 600": [5.9, 0.283, 3.7, 0.3, 7.1], "600 to 650": [4.6, 0.294, 2.7, 0.29, 4.5], "650 to 700": [3.7, 0.3, 2.0, 0.3, 2.8], "700 to 750": [3.8, 0.28, 1.7, 0.27, 2.7], "750 to 800": [3.4, 0.214, 1.0, 0.2, 2.2], "800 to 850": [2.1, 0.127, 0.3, 0.11, 1.4], "850 to 900": [0.8, 0.083, 0.1, 0.05, 0.9], "900 to 950": [0.3, 0.026, 0.0, 0.05, 0.3], "950 to 1000": [0.1, 0.007, 0.0, 0.02, 0.1]}}, "dielectric_response": {"method": "Perturbation theory in r²SCAN+rVV10 by our DFT code, on a shifted 2×2×2 mesh, with the ions' part from the harmonic modes at Γ. One soft mode can dominate that part in a cell, so these are medians over every cell.", "known_error": "These weren't themselves checked against measurements. In 356 oxide cells both constants were a median 2% above those of a method in VASP, whose static constant erred by about 25% against measured oxides. That one was 1.6 to 1.8 times too high for five of nine films with much La or Zr, and only 0.4 to 0.6 of the four highest measured constants, those of Nb₂O₅, SrTa₂O₆, LaLuO₃ and a bismuth borate.", "electronic_dielectric_constant": 4.2, "static_dielectric_constant": 18.9, "mean_born_charges_e": {"Al": 2.99, "Hf": 4.95, "O": -2.41}}, "run_times": ["r²SCAN+rVV10 relaxation, perturbation theory with a field and Allen–Feldman sums in our DFT code, 6 runs (99 to 102 atoms): 641 to 1,030 s each on 16 vCPUs (AMD EPYC)."]}